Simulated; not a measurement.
{"formula": "Cu2Au4Al3", "space_group": "C2/c", "property": "Bader charges", "method": {"name": "r²SCAN, with Bader's analysis of the density", "program": "our DFT code", "known_error": "In our tests on over 100 crystals, our DFT code's and VASP's mean charges of an element differed by 0.01 e in the median, and by about 0.3 e at most, in perchlorates, where our DFT code's match a calculation with all the electrons."}, "notes": ["Sites are numbered by element in the order of the structure's list, and are given only where an element's atoms differ by 0.05 e or more.", "A Bader charge is not an oxidation state: in a salt it's usually smaller, and in an alloy it also counts how the atoms share the space.", "Our own script averages the atoms' charges, and gives any maximum of the density on a bond between two like atoms of a non-metal or metalloid to those atoms.", "Electrons between the atoms, as in an electride, count as an atom's unless the density has a maximum there.", "The values leave out spin–orbit coupling."], "values": {"mean_charges_e": {"Cu": -0.17, "Au": -1.3, "Al": 1.85}, "charges_of_unlike_sites_e": {"Au1": -1.17, "Au2": -1.43}, "mean_basin_volumes_Å3": {"Cu": 13.0, "Au": 23.4, "Al": 6.9}}, "structure": {"cell": {"a": 13.796, "b": 9.14, "c": 4.576, "beta": 103.2}, "sites": [["Cu", "8f", 0.2077, 0.1359, 0.384], ["Au", "8f", 0.0918, 0.3913, 0.4627], ["Au", "8f", 0.1069, 0.1193, 0.8193], ["Al", "4e", 0, 0.1399, 0.25], ["Al", "8f", 0.194, 0.3722, 0.0424]], "relaxed_in": "r²SCAN", "starting_structure": "a calculated one from the Alexandria database"}, "ground_state": {"method": "r²SCAN", "program": "our DFT code", "energy_above_hull_meV_per_atom": 50, "magnetic_order": "none"}, "run_times": {"this_property": ["Our DFT code, r²SCAN single point with Bader charges (18 atoms, 324 k-points): 35 s on 16 vCPUs (AMD EPYC)."]}}